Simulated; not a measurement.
{"formula": "BaLaAuTe2Se", "space_group": "Cmcm", "property": "Seebeck coefficient against doping and temperature", "of": {"carriers": "holes"}, "method": {"name": "Boltzmann equation at a constant relaxation time, on HSE06's bands with spin–orbit coupling, as our own script fitted them to its levels and r²SCAN's", "program": "The DFT code and BoltzTraP2 26.3.1", "known_error": "In our only tests with gaps over 1 eV in r²SCAN, on three oxides and TiCoSb, whose gaps reach 2.2 eV, it fell short of all 14 measured coefficients, typically by a third. Our checks add no k-points between the lines that a note describes, so a value can occasionally be off by several times what they show, above all where many bands cross near an edge, as in a supercell."}, "notes": ["Each mass is that of one parabolic band with as many holes and the same conductivity or Seebeck coefficient.", "The values without an axis are for grains of all orientations side by side.", "While one sign of carrier conducts, the coefficient depends on how the relaxation time changes with energy, and not on its length. The second set of values has scattering in proportion to the density of states, which in doped crystals missed measurements by more, nearly always falling short, and sometimes had the wrong sign.", "Doping only moves the Fermi level in the static crystal's bands, which is crude at 10²¹ per cm³. Phonon drag and polarons are left out, and whether the crystal can be so doped or so heated isn't calculated.", "The remaining notes are on the crystal's structure and ground state.", "Without spin–orbit coupling, a narrow gap in r²SCAN+rVV10 of a compound of Sb, Te, Hg or Tl can be too wide as well as too narrow.", "With spin–orbit coupling a gap in r²SCAN+rVV10 is usually too narrow, so it needn't be nearer the real one than the gap without."], "values": {"net_doping_per_cm3": [1e+18, 1e+19, 1e+20, 1e+21], "seebeck_coefficient_microvolt_per_K": {"300 K": [384, 201, 88, 28], "600 K": [513, 320, 161, 58], "900 K": [592, 397, 218, 87]}, "seebeck_coefficient_with_scattering_by_density_of_states_microvolt_per_K": {"300 K": [312, 130, 24, -1], "600 K": [418, 226, 74, 3], "900 K": [489, 294, 122, 13]}, "seebeck_coefficient_by_axis_microvolt_per_K": {"a": {"300 K": [375, 191, 77, 28], "600 K": [498, 306, 152, 56], "900 K": [581, 386, 210, 82]}, "b": {"300 K": [400, 218, 100, 30], "600 K": [534, 340, 175, 61], "900 K": [609, 412, 229, 89]}, "c": {"300 K": [389, 208, 96, 18], "600 K": [518, 324, 158, 57], "900 K": [590, 394, 212, 102]}}, "conductivity_over_relaxation_time_1e18_per_ohm_m_s": {"300 K": [0.066, 0.62, 4.5, 30], "600 K": [0.051, 0.49, 4.2, 29], "900 K": [0.042, 0.41, 3.8, 27]}, "conductivity_over_relaxation_time_by_axis_1e18_per_ohm_m_s": {"a": {"300 K": [0.11, 1.0, 6.6, 43], "600 K": [0.079, 0.76, 6.1, 40], "900 K": [0.062, 0.61, 5.4, 36]}, "b": {"300 K": [0.056, 0.54, 4.8, 37], "600 K": [0.05, 0.49, 4.7, 36], "900 K": [0.045, 0.45, 4.3, 33]}, "c": {"300 K": [0.028, 0.26, 2.2, 10], "600 K": [0.023, 0.22, 2.0, 11], "900 K": [0.019, 0.19, 1.7, 11]}}, "undoped_seebeck_coefficient_microvolt_per_K": {"600 K": 85, "900 K": 2}, "undoped_seebeck_coefficient_with_scattering_by_density_of_states_microvolt_per_K": {"600 K": 178, "900 K": 65}, "undoped_seebeck_coefficient_by_axis_microvolt_per_K": {"a": {"600 K": 35, "900 K": -84}, "b": {"600 K": 364, "900 K": 273}, "c": {"600 K": -188, "900 K": -164}}, "undoped_conductivity_over_relaxation_time_1e18_per_ohm_m_s": {"600 K": 8.4e-06, "900 K": 0.0012}, "undoped_conductivity_over_relaxation_time_by_axis_1e18_per_ohm_m_s": {"a": {"600 K": 1.3e-05, "900 K": 0.0019}, "b": {"600 K": 6.9e-06, "900 K": 0.001}, "c": {"600 K": 4.7e-06, "900 K": 0.00064}}, "undoped_carriers_of_each_sign_per_cm3": {"600 K": 89000000000000.0, "900 K": 1.4e+16}, "fermi_level_below_the_valence_band_top_eV": {"300 K": [-0.05, 0.02, 0.14, 0.41], "600 K": [-0.17, -0.05, 0.11, 0.39], "900 K": [-0.32, -0.14, 0.06, 0.36]}, "conductivity_mass_in_electron_masses": {"300 K": [0.43, 0.46, 0.62, 0.94], "600 K": [0.56, 0.57, 0.66, 0.98], "900 K": [0.67, 0.68, 0.74, 1.1]}, "seebeck_mass_in_electron_masses": {"300 K": [0.43, 0.45, 0.67, 0.92], "600 K": [0.58, 0.6, 0.73, 0.99], "900 K": [0.72, 0.73, 0.8, 1.0]}, "highest_power_factor_over_relaxation_time_1e10_W_per_m_K2_s": {"300 K": 4.0, "600 K": 12, "900 K": 22}, "doping_at_that_power_factor_per_cm3": {"300 K": 2e+20, "600 K": 3e+20, "900 K": 4e+20}, "seebeck_coefficient_at_that_power_factor_microvolt_per_K": {"300 K": 66, "600 K": 110, "900 K": 132}, "with_a_coefficient_of_at_least_100_microvolt_per_K": {"highest_power_factor_over_relaxation_time_1e10_W_per_m_K2_s": {"300 K": 3.2}, "doping_at_that_power_factor_per_cm3": {"300 K": 7e+19}, "seebeck_coefficient_at_that_power_factor_microvolt_per_K": {"300 K": 100}}, "gap_of_these_bands_eV": 1.31}, "structure": {"cell": {"a": 4.509, "b": 14.891, "c": 11.219}, "sites": [["Ba", "4c", 0, 0.2661, 0.25], ["La", "4a", 0, 0, 0], ["Au", "4c", 0, 0.5305, 0.25], ["Te", "8f", 0, 0.3518, 0.5605], ["Se", "4c", 0, 0.9263, 0.25]], "relaxed_in": "r²SCAN+rVV10", "starting_structure": "a calculated one from the Open Quantum Materials Database"}, "ground_state": {"method": "r²SCAN+rVV10", "program": "dft", "energy_above_hull_meV_per_atom": 19, "magnetic_order": "none"}, "notes_on_the_results": {"notes": ["The bands are r²SCAN's, corrected by a fit to HSE06's own levels at 60 k-points. Near the edges the fit misses a point that is left out of it by about 18 meV, on average.", "The bands have a gap of 1.31 eV, against a gap of 1.10 eV in r²SCAN with spin–orbit coupling. HSE06 places f bands only roughly, so these results would be unreliable if the narrow f bands of La lay near a band edge, which this calculation doesn't tell.", "Within 0.3 eV of their top, the valence bands have maxima at Γ (one valley) and at Γ (one valley, 0.14 eV lower).", "The sums count the calculated bands' states within 1.2 eV of the band edges, with BoltzTraP2's limit on the Fermi function's argument (fd._FD_XMAX) set to 60. For the second set, our script finds the mean squared velocity at each energy in bins of 0.005 meV, on up to eight randomly shifted k-meshes.", "BoltzTraP2 interpolated the bands from 346 k-points that symmetry leaves distinct, and misses further points near the edges by about 10 meV. The crystal's lattice planes lie up to 11.2 Å apart, so each k-point near a band edge was put on a line of 12 across the zone, at right angles to those planes. As a check, the sums were repeated with lines of half as many, and with a Fourier series that is smoother from one line to the next, each time with other random shifts. That changes the given tables of Seebeck coefficients and conductivities by 5% or less, with a coefficient's size taken as at least 86 μV/K and at most 500.", "The undoped values hang on the gap, and the coefficient above all on the assumption that electrons and holes have the same relaxation time. At 600 and 900 K they hold only for a perfect crystal, since a real one's defects can outnumber so few carriers. At 300 K so few carriers cross the gap that they aren't given.", "The highest power factor is sought among the dopings of 10¹⁷ to 10²¹ per cm³ that give the coefficient the carriers' own sign, and leave the Fermi level within 0.5 eV of the gap. At 300 K its coefficient is under 100 μV/K in size, so the carriers' own conduction of heat would leave a poor thermoelectric."]}, "run_times": {"this_property": ["r²SCAN single point, 2 runs (12 atoms): 14 s (24 k-points) and 26 s (120 k-points) on 4 vCPUs (AMD EPYC).", "r²SCAN single point with band energies (12 atoms, 24 k-points, bands at 49 k-points): 9 s on 16 vCPUs (AMD EPYC).", "r²SCAN single point with band energies, 2 runs (12 atoms, 24 k-points): 16 s (bands at 7 k-points) and 19 s (bands at 8 k-points) on 4 vCPUs (AMD EPYC).", "r²SCAN+SOC single point with band energies, 5 runs (12 atoms, 24 k-points): from 20 s (bands at 6 k-points) to 71 s (bands at 60 k-points) on 16 vCPUs (Intel Xeon), summing to 3.5 min.", "Gaussian-process model of a hybrid's correction to the bands, 5 runs: 1 to 2 s each on 4 vCPUs (AMD EPYC), summing to 7 s.", "HSE06+SOC single point with band energies, 5 runs (12 atoms, 12 k-points, light settings): from 2.4 min to 5.0 min (both of those: bands at 12 k-points) on 32 vCPUs (Intel Xeon), summing to 16 min.", "r²SCAN+SOC single point with band energies, 3 runs (12 atoms, 24 k-points): from 1.7 min (bands at 71 k-points) to 2.0 min (bands at 72 k-points) on 16 vCPUs (Intel Xeon), summing to 5.8 min.", "BoltzTraP2, band interpolation and Boltzmann transport, 3 runs (12 atoms, 9 bands): from 6 s (250 irreducible k-points) to 8 s (346 irreducible k-points) on 4 vCPUs (AMD EPYC), summing to 20 s.", "BoltzTraP2, band interpolation and search for valleys (12 atoms, 9 bands, 137 irreducible k-points): 3 s on 4 vCPUs (AMD EPYC).", "Together these used 11 vCPU-hours."]}}